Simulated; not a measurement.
{"formula": "YCo9Si4", "space_group": "I4/mcm", "property": "plasma frequency and Fermi velocity", "method": {"name": "r²SCAN", "program": "The DFT code and BoltzTraP2 26.3.1", "known_error": "In our tests on 28 metals, its plasma frequencies missed the measured ones by 13% in the median and were mostly too high, most of all in the magnets Fe and FeSn, at 1.7 and 2.6 times the measured."}, "notes": ["BoltzTraP2 interpolated the bands from 8125 irreducible k-points. The sums over the Fermi surface are at 300 K, without spin–orbit coupling. The plasma frequency is Drude's, unscreened. All electrons are taken to have one mean free path λ, which isn't calculated. Correlations that make electrons heavier are left out.", "These are the figures of the magnetic order that is given, and can change much with that order.", "The remaining notes are on the crystal's structure and ground state.", "r²SCAN puts the magnetic metals Cr, Fe and Co too low in energy beside many of their compounds, so one that has been made can seem unstable, most of all where that element is among its competing phases.", "r²SCAN can give a metal moments that are too large, or that the real one lacks, and can choose the wrong order."], "values": {"plasma_frequency_eV": 2.43, "rms_fermi_velocity_1e5_m_per_s": 3.05, "resistivity_times_mean_free_path_1e-16_ohm_m2": 28.3, "lowest_plasma_frequency_eV": 2.28, "highest_plasma_frequency_eV": 2.71, "resistivity_times_mean_free_path_along_best_axis_1e-16_ohm_m2": 23.3, "resistivity_times_mean_free_path_along_worst_axis_1e-16_ohm_m2": 31.7, "spin_polarisation_of_current_percent": 99}, "structure": {"cell": {"a": 7.645, "c": 11.542}, "sites": [["Y", "4a", 0, 0, 0.25], ["Co", "4d", 0, 0.5, 0], ["Co", "16k", 0.0685, 0.196, 0], ["Co", "16l", 0.1297, 0.6297, 0.3194], ["Si", "16l", 0.1672, 0.6672, 0.1247]], "relaxed_in": "r²SCAN", "starting_structure": "a calculated one from the Materials Project"}, "ground_state": {"method": "r²SCAN", "program": "dft", "energy_above_hull_meV_per_atom": 9, "magnetic_order": "ferromagnetic"}, "notes_on_the_results": {"notes": ["The plasma frequency is 2.28 eV in the ab plane and 2.71 along c, with a root mean square of 2.43.", "The resistivity times λ is 31.7 × 10⁻¹⁶ Ω m² in the ab plane and 23.3 along c, with a harmonic mean of 28.3.", "The mean plasma frequency is 2.42 eV for the majority spin and 0.20 eV for the minority spin, which add in squares. In these sums the two spins have 0.26 and 0.04 states per eV and atom, with root-mean-square velocities of 3.26 and 0.70 × 10⁵ m/s. With one relaxation time, the current's spin polarisation is 99%, in favour of the majority spin."]}, "run_times": {"this_property": ["r²SCAN single point with band energies, 75 runs (28 atoms, 400 k-points, spin-polarised): from 55 s (bands at 30 k-points) to 2.5 min (bands at 208 k-points) on 16 vCPUs (AMD EPYC), summing to 2.3 h.", "BoltzTraP2, band interpolation and Boltzmann transport, 6 runs (28 atoms): from 7 s (26 bands, 30 irreducible k-points) to 1.7 min (27 bands, 2,691 irreducible k-points) on 4 vCPUs, summing to 2.6 min.", "BoltzTraP2, band interpolation and Boltzmann transport (28 atoms, 27 bands, 8,125 irreducible k-points): 6.8 min on 32 vCPUs (AMD EPYC).", "Together these used 40 vCPU-hours."]}}